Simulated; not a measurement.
{"formula": "RhOF", "space_group": "Pmmn", "property": "band gap", "method": {"name": "HSE06, without phonons or spin–orbit coupling, but for the values that name the coupling", "program": "dft", "known_error": "In our tests on 13 compounds of Ru, Rh or Os without moments, to which it gave under 2.3 eV, HSE06's gap was always wider than the measured one, by 0.35 eV on average."}, "values": {"band_gap_eV": 2.11, "gap_type": "direct", "valence_top_at": "Γ", "conduction_bottom_at": "Γ", "least_direct_gap_eV": 2.11, "band_gap_with_spin_orbit_eV": 2.13}, "structure": {"origin_choice": 2, "cell": {"a": 3.087, "b": 4.016, "c": 5.502}, "sites": [["Rh", "2a", 0.25, 0.25, 0.157], ["O", "2b", 0.25, 0.75, 0.0806], ["F", "2b", 0.25, 0.75, 0.6058]], "relaxed_in": "r²SCAN+rVV10", "starting_structure": "a calculated one from the Open Quantum Materials Database"}, "ground_state": {"method": "r²SCAN+rVV10", "program": "dft", "energy_above_hull_meV_per_atom": 65, "band_gap_eV": 0.54, "magnetic_order": "none"}, "notes_on_the_results": {"notes": ["The gap with spin–orbit coupling is HSE06's, plus the 0.02 eV that the coupling adds to the gap in r²SCAN on this structure."]}, "run_times": {"this_property": ["HSE06 single point with band energies (6 atoms, 315 k-points, bands at 11 k-points): 11 s on 16 vCPUs (AMD EPYC).", "r²SCAN single point, 2 runs (6 atoms): 4 s (120 k-points) and 9 s (540 k-points) on 4 vCPUs (AMD EPYC).", "r²SCAN single point with band energies, 2 runs (6 atoms, 300 k-points): 6 s (bands at 10 k-points) and 10 s (bands at 300 k-points) on 4 vCPUs (AMD EPYC).", "r²SCAN+SOC single point with band energies (6 atoms, 224 k-points, with a search for the band edges over many further k-points): 7 s on 16 vCPUs (AMD EPYC).", "Together these used 6.7 vCPU-minutes.", "Of these, the runs added for a study of the band edges with spin–orbit coupling (methods run: r²SCAN, r²SCAN+SOC) used 3.8 vCPU-minutes.", "A calculation may also rest on runs that weren't added for it."]}}